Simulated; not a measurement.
{"formula": "Fr2Na3H5", "space_group": "C2/m", "property": "relaxed structure and formation energy", "method": {"name": "r²SCAN", "program": "dft", "known_error": "On compounds other than oxides and halides in our tests, it missed measured formation enthalpies by 0.06 eV per atom and volumes by 1.6% on average."}, "notes": ["The values with spin–orbit coupling rest on a further run, with no atom moved. All the others leave it out.", "The hull is built from a list of measured and predicted phases of these elements, in the same method. Most of those were relaxed by a learned potential and then loosely by DFT, which in a few left the potential's cell as it was.", "The formation energy leaves out zero-point energy, which matters with so much hydrogen.", "A label such as Na1 counts that element's sites, in the structure's order.", "The formation energy is relative to bcc Fr (a calculated form, as the solid has never been made), bcc Na and H₂ molecules.", "Our list of phases has no other structure of this formula, so none was compared.", "Nearly all the compounds of Fr from which the hull is built are copies of like elements' compounds, so a missing competing phase is likelier than usual.", "Francium has no stable isotope, so this crystal is radioactive.", "The gap in r²SCAN is typically 20 to 30% too narrow, by our tests."], "values": {"formation_energy_eV_per_atom": -0.211, "energy_above_hull_meV_per_atom": 37, "band_gap_eV": 3.49, "gap_is_direct": true, "least_direct_gap_eV": 3.49, "density_g_per_cm3": 3.83, "volume_Å3_per_atom": 22.56, "magnetic_order": "none", "formation_energy_with_spin_orbit_eV_per_atom": -0.213, "band_gap_with_spin_orbit_eV": 3.48, "least_direct_gap_with_spin_orbit_eV": 3.48, "dimensions_of_bonding": 3, "is_polar": false, "nearest_neighbours_Å": {"Na–H": 2.21, "Fr–H": 3.18}, "neighbours": {"Fr": "8 H at 3.18 to 3.75 Å and 3 Na (1 at 3.74 and 2 at 3.82 Å)", "Na1": "6 H (2 at 2.46 and 4 at 2.59 Å) [NaH₆ octahedron, angles 78 to 102°]", "Na2": "4 H (1 at 2.21, 1 at 2.25 and 2 at 2.26 Å) [NaH₄, with angles of 100, 104, 112 and 125°]", "H1": "2 Na at 2.21 Å (180° apart) and 4 Fr at 3.24 Å", "H2": "3 Na (2 at 2.26 and 1 at 2.46 Å) and 3 Fr (2 at 3.37 and 1 at 3.75 Å)", "H3": "3 Na (1 at 2.25 and 2 at 2.59 Å) and 3 Fr (1 at 3.18 and 2 at 3.30 Å)"}, "shortest_distances_of_other_pairs_Å": {"Na–Na": 3.25}, "lowest_mixture_of_other_formulas": [{"formula": "NaH", "space_group": "Fm-3m", "share_of_atoms": 0.6, "formation_energy_eV_per_atom": -0.288, "structure_is_from": "the Materials Project"}, {"formula": "FrH", "space_group": "Fm-3m", "share_of_atoms": 0.4, "formation_energy_eV_per_atom": -0.188, "structure_is_by_analogy": true}], "energy_above_that_mixture_meV_per_atom": 37}, "structure": {"cell": {"a": 13.862, "b": 4.022, "c": 9.049, "beta": 116.57}, "sites": [["Fr", "4i", 0.1874, 0, 0.7411], ["Na", "2a", 0, 0, 0], ["Na", "4i", 0.4401, 0, 0.6885], ["H", "2d", 0, 0.5, 0.5], ["H", "4i", 0.1292, 0, 0.2949], ["H", "4i", 0.4097, 0, 0.0692]], "relaxed_in": "r²SCAN", "before_relaxation": {"source": "a guess, made by putting other elements into another crystal's structure, with its cell estimated from like compounds, by learned potentials and a fit to DFT's volumes", "space_group": "C2/m", "cell": {"a": 13.675, "b": 3.992, "c": 9.165, "beta": 118.11}, "sites": [["Fr", "4i", 0.1857, 0, 0.7473], ["Na", "2a", 0, 0, 0], ["Na", "4i", 0.4298, 0, 0.6753], ["H", "2d", 0, 0.5, 0.5], ["H", "4i", 0.1403, 0, 0.2999], ["H", "4i", 0.4125, 0, 0.0771]]}}, "notes_on_the_results": {"notes": ["DFT reaches this structure both by itself and after a learned potential has taken the relaxation's first steps. No distortion of lower symmetry was looked for, except any that an order of spins or orbitals brings, so the crystal may be unstable against one.", "Through its 6 H, Na1 shares edges with 6 Na. Through its 4 H, Na2 shares edges with 2 Na, and corners with 3 Na (Na–H–Na 125 to 180°). That count leaves out Fr.", "The relaxed crystal is itself among the listed phases, one built by analogy with a form of Cs₂Na₃H₅.", "No moments survive from a start with parallel spins.", "The band gap is direct, at a point near k = (1, 0.41, −0.5). Here k is in the reciprocal axes of the conventional cell."]}, "run_times": {"relaxation_and_ground_state": ["The learned potential PET-MAD, first guess at the structure, which DFT may not use (10 atoms): 11 s on 4 vCPUs (AMD EPYC).", "r²SCAN single point, 4 runs (10 atoms): from 8 s (30 k-points) to 57 s (48 k-points, spin-polarised) on 4 vCPUs (Intel Xeon), summing to 2.0 min.", "r²SCAN relaxation, 2 runs (10 atoms): 38 s (30 k-points, 4 steps) and 63 s (48 k-points, 6 steps) on 4 vCPUs (Intel Xeon).", "r²SCAN single point with band energies (10 atoms, 48 k-points, bands at 89 k-points): 8 s on 16 vCPUs (Intel Xeon).", "r²SCAN single point with band energies, 2 runs (10 atoms, 48 k-points): 20 s (bands at 45 k-points) and 29 s (bands at 65 k-points) on 4 vCPUs (Intel Xeon).", "r²SCAN+SOC single point with band energies (10 atoms, 30 k-points, bands at 11 k-points): 16 s on 16 vCPUs (Intel Xeon).", "Together these used 25 vCPU-minutes."]}}